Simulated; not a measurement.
{"material": "amorphous B₀.₉Mg₀.₁O₀.₈₈N₀.₃₈ on Ge", "family": "amorphous insulators on silicon, germanium and other cubic channels", "design": {"channel": "Ge", "host": "B", "guest": "Mg", "share": 0.1, "nitrogen": 0.3}, "what": "one cell of amorphous B₀.₉Mg₀.₁O₀.₈₈N₀.₃₈", "formula": "Mg6B55N23O54", "method": "Quenched from the melt with the learned potential PET-MAD, which also gave the vibrations, and relaxed with its cell in r²SCAN (our DFT code). The gap with vibrations is from one snapshot, so its difference from the gap at rest is noisy. A gap is at Γ. It passes over one filled level for every 20 anions, and up to as many empty ones that are spread over fewer than ten atoms. The optical permittivity is from r²SCAN in VASP.", "check_against_measurements": {"summary": "This method failed its check, against internal photoemission from one group on 12 channels and photoemission from seven groups on silicon. Between channels, a change in the insulator's conduction edge over the channel's valence edge was 0.68 eV off (root mean square), where 0.5 was allowed and predicting no change gives 0.70. A change of insulator was 0.69 eV off for electrons, against 0.64, and 0.87 for holes, against 0.92. Without silica, both were about twice as far off as predicting no change. Against internal photoemission, the conduction edges of insulators other than silica lay 0.5 eV too low on silicon, on average, and 0.5 eV too high on germanium. Barriers for holes were 0.7 eV too high on average, and Al₂O₃'s and HfO₂'s on silicon 0.9 to 2.3 eV too high. Nine of the alloy channels weren't compared, SiGe among them. The channel's gap, which the barrier for electrons subtracts, is unchecked, as are the density, the permittivity and the bonds.", "properties": {}}, "caveats": ["By our own rule, a cell is partly crystallised if its cations' strongest Bragg peak is over half a perfect crystal's. Glassy ones have 0.15 to 0.4 of it, and some lie between.", "The hybrid's gaps of these glasses can miss those of real films by about 2 eV either way. Silica's is 9.9 eV against a measured 8.9 (Afanas'ev and Stesmans, 2000)."], "quench_ps": 14.7, "partly_crystallised": false, "density_g_cm3": 1.823, "optical_permittivity_zz": 2.365, "gap_ev": {"r2scan": 4.843, "hse06": 5.794, "dielectric_dependent_pbe0": 8.137, "dielectric_dependent_pbe0_with_vibrations": 7.844}, "cations": {"B": {"anions_around": 2.964, "median_bond_angstrom": 1.394}, "Mg": {"anions_around": 4.667, "median_bond_angstrom": 2.057}}, "largest_force_left_ev_angstrom": 0.034, "structure_from_learned_potential": {"lattice_angstrom": [[12.034, 0.0, 0.0], [0.0, 12.034, 0.0], [0.0, 0.0, 12.034]], "sites_fractional": [["O", 0.833, 0.5552, 0.5288], ["B", 0.9202, 0.5901, 0.8743], ["O", 0.4573, 0.3634, 0.834], ["O", 0.1871, 0.4206, 0.2455], ["B", 0.7664, 0.5898, 0.6108], ["O", 0.2585, 0.957, 0.167], ["B", 0.2608, 0.7067, 0.1504], ["B", 0.7215, 0.7083, 0.3775], ["Mg", 0.1333, 0.8966, 0.0757], ["O", 0.5787, 0.756, 0.1783], ["B", 0.1425, 0.6111, 0.8156], ["N", 0.5627, 0.4564, 0.2477], ["N", 0.4573, 0.6772, 0.0451], ["O", 0.0371, 0.7493, 0.3388], ["B", 0.0548, 0.4082, 0.5995], ["O", 0.6546, 0.5662, 0.6138], ["B", 0.0674, 0.7459, 0.876], ["B", 0.6655, 0.7301, 0.1082], ["B", 0.8146, 0.1585, 0.4987], ["O", 0.5258, 0.8293, 0.387], ["B", 0.9835, 0.3959, 0.4115], ["O", 0.4906, 0.9049, 0.6529], ["B", 0.5296, 0.7058, 0.4178], ["O", 0.6536, 0.3884, 0.8822], ["B", 0.615, 0.1544, 0.5587], ["N", 0.446, 0.6575, 0.4779], ["O", 0.9565, 0.9778, 0.7179], ["N", 0.0352, 0.3104, 0.3377], ["B", 0.1531, 0.3317, 0.3084], ["O", 0.9812, 0.1234, 0.2628], ["N", 0.0472, 0.9561, 0.3621], ["O", 0.5874, 0.2168, 0.8223], ["B", 0.753, 0.6545, 0.7974], ["Mg", 0.3647, 0.4823, 0.7838], ["O", 0.385, 0.947, 0.3115], ["B", 0.0843, 0.7021, 0.2476], ["O", 0.1703, 0.1002, 0.4232], ["B", 0.4832, 0.5735, 0.9943], ["B", 0.3376, 0.8935, 0.2231], ["O", 0.3888, 0.5691, 0.9227], ["B", 0.0892, 0.0304, 0.4514], ["B", 0.9459, 0.4049, 0.7833], ["N", 0.7222, 0.8264, 0.3837], ["B", 0.3842, 0.7414, 0.53], ["B", 0.5042, 0.1458, 0.8346], ["B", 0.5592, 0.3284, 0.8464], ["O", 0.9222, 0.2951, 0.8034], ["O", 0.2655, 0.595, 0.1948], ["O", 0.2334, 0.0104, 0.9867], ["N", 0.0666, 0.5858, 0.224], ["N", 0.5262, 0.2242, 0.5236], ["B", 0.7454, 0.0225, 0.2612], ["O", 0.7573, 0.1048, 0.185], ["O", 0.4328, 0.1351, 0.9247], ["O", 0.6391, 0.6404, 0.7986], ["B", 0.8655, 0.9561, 0.7829], ["N", 0.0288, 0.6348, 0.8657], ["B", 0.8595, 0.565, 0.4199], ["B", 0.271, 0.394, 0.5573], ["B", 0.3984, 0.8493, 0.6936], ["B", 0.1746, 0.5308, 0.2195], ["B", 0.6159, 0.2769, 0.4525], ["O", 0.0761, 0.233, 0.9065], ["B", 0.2886, 0.0318, 0.0813], ["O", 0.3304, 0.1796, 0.5008], ["O", 0.9103, 0.837, 0.4503], ["O", 0.3676, 0.7519, 0.6421], ["O", 0.8944, 0.1989, 0.9774], ["Mg", 0.3175, 0.0391, 0.8474], ["O", 0.6915, 0.7873, 0.0102], ["O", 0.209, 0.5303, 0.7976], ["O", 0.537, 0.2035, 0.0821], ["B", 0.5308, 0.008, 0.6788], ["B", 0.416, 0.874, 0.3908], ["O", 0.8975, 0.1902, 0.4259], ["N", 0.5581, 0.49, 0.0316], ["N", 0.708, 0.2061, 0.5015], ["Mg", 0.5995, 0.1474, 0.2166], ["N", 0.1674, 0.7391, 0.8097], ["B", 0.3526, 0.6589, 0.9911], ["O", 0.2555, 0.6995, 0.0247], ["O", 0.1559, 0.7642, 0.1825], ["O", 0.7615, 0.9606, 0.7386], ["N", 0.8358, 0.0678, 0.5804], ["N", 0.937, 0.494, 0.364], ["O", 0.8153, 0.6488, 0.357], ["O", 0.8874, 0.5065, 0.1684], ["O", 0.4852, 0.5531, 0.6996], ["O", 0.9794, 0.97, 0.0612], ["O", 0.2378, 0.2678, 0.3489], ["O", 0.4703, 0.0673, 0.7564], ["B", 0.4503, 0.1557, 0.0397], ["N", 0.3311, 0.8835, 0.786], ["B", 0.9532, 0.242, 0.8992], ["N", 0.6272, 0.055, 0.6246], ["B", 0.7937, 0.5307, 0.1105], ["B", 0.7653, 0.6976, 0.9946], ["Mg", 0.8954, 0.1099, 0.104], ["O", 0.9747, 0.3796, 0.5228], ["N", 0.8471, 0.9719, 0.3093], ["O", 0.041, 0.0337, 0.5539], ["B", 0.2452, 0.185, 0.4279], ["O", 0.7549, 0.4478, 0.0419], ["O", 0.624, 0.6524, 0.3882], ["O", 0.6009, 0.2688, 0.327], ["O", 0.8755, 0.9329, 0.8934], ["N", 0.7518, 0.6439, 0.1032], ["B", 0.469, 0.7415, 0.1436], ["B", 0.0051, 0.8453, 0.3871], ["O", 0.0129, 0.4396, 0.7016], ["B", 0.2504, 0.8098, 0.7971], ["O", 0.041, 0.8326, 0.9452], ["B", 0.6279, 0.8921, 0.3488], ["O", 0.3674, 0.1077, 0.1057], ["B", 0.588, 0.5882, 0.7089], ["B", 0.5899, 0.384, 0.3319], ["B", 0.9593, 0.9156, 0.9659], ["N", 0.3639, 0.7814, 0.1891], ["N", 0.8204, 0.6635, 0.8961], ["N", 0.1673, 0.411, 0.5733], ["B", 0.4121, 0.2596, 0.5254], ["B", 0.9445, 0.026, 0.6131], ["Mg", 0.5006, 0.5009, 0.5362], ["N", 0.6339, 0.9926, 0.2952], ["B", 0.9573, 0.017, 0.3093], ["N", 0.3814, 0.3738, 0.5455], ["B", 0.9725, 0.2097, 0.3435], ["B", 0.1475, 0.1929, 0.8396], ["B", 0.6595, 0.4403, 0.9799], ["O", 0.8115, 0.6449, 0.6993], ["B", 0.5563, 0.4711, 0.144], ["B", 0.9617, 0.5288, 0.2498], ["O", 0.2202, 0.1503, 0.7801], ["B", 0.7418, 0.0267, 0.6463], ["B", 0.8272, 0.8804, 0.3841], ["O", 0.3478, 0.8353, 0.4689], ["O", 0.8984, 0.4813, 0.8543], ["O", 0.6096, 0.4035, 0.4441]]}, "structure_after_r2scan": {"lattice_angstrom": [[11.628, 0.216, 0.256], [0.216, 11.707, 0.088], [0.256, 0.088, 12.902]], "sites_fractional": [["O", 0.8321, 0.564, 0.5261], ["B", 0.9128, 0.5771, 0.8667], ["O", 0.4735, 0.3684, 0.8504], ["O", 0.1923, 0.4144, 0.2372], ["B", 0.761, 0.5851, 0.6083], ["O", 0.2409, 0.9615, 0.1557], ["B", 0.2519, 0.7123, 0.1566], ["B", 0.7052, 0.7097, 0.3755], ["Mg", 0.1364, 0.8788, 0.0594], ["O", 0.5774, 0.7613, 0.1666], ["B", 0.1401, 0.5982, 0.8218], ["N", 0.5667, 0.4631, 0.2445], ["N", 0.4495, 0.6772, 0.0528], ["O", 0.0359, 0.7358, 0.3518], ["B", 0.0309, 0.3895, 0.5932], ["O", 0.6434, 0.5691, 0.608], ["B", 0.0633, 0.7421, 0.8737], ["B", 0.6641, 0.7335, 0.0942], ["B", 0.8251, 0.1557, 0.4963], ["O", 0.5048, 0.84, 0.3713], ["B", 0.9809, 0.3879, 0.4089], ["O", 0.4695, 0.9328, 0.6342], ["B", 0.5077, 0.7151, 0.4086], ["O", 0.67, 0.3754, 0.9056], ["B", 0.6166, 0.1551, 0.5445], ["N", 0.4246, 0.6731, 0.4755], ["O", 0.9652, 0.9866, 0.7188], ["N", 0.039, 0.3051, 0.3354], ["B", 0.1589, 0.3268, 0.302], ["O", 0.9932, 0.1133, 0.2645], ["N", 0.0467, 0.9463, 0.3759], ["O", 0.6065, 0.2107, 0.83], ["B", 0.7387, 0.6341, 0.7893], ["Mg", 0.369, 0.4833, 0.8019], ["O", 0.3584, 0.9605, 0.2981], ["B", 0.0751, 0.6984, 0.2571], ["O", 0.1623, 0.1012, 0.4186], ["B", 0.4766, 0.5713, 0.0039], ["B", 0.3199, 0.9021, 0.2167], ["O", 0.3815, 0.5758, 0.9343], ["B", 0.0909, 0.0207, 0.4544], ["B", 0.9608, 0.38, 0.7901], ["N", 0.7068, 0.8303, 0.3845], ["B", 0.36, 0.7657, 0.5183], ["B", 0.5325, 0.1287, 0.8467], ["B", 0.5763, 0.3232, 0.863], ["O", 0.9918, 0.2794, 0.8381], ["O", 0.2622, 0.5944, 0.186], ["O", 0.2429, 0.9998, 0.9813], ["N", 0.0575, 0.5825, 0.2262], ["N", 0.5235, 0.222, 0.5054], ["B", 0.7504, 0.0221, 0.258], ["O", 0.7696, 0.1058, 0.1859], ["O", 0.4634, 0.1103, 0.9351], ["O", 0.6208, 0.6257, 0.7873], ["B", 0.8709, 0.9822, 0.7855], ["N", 0.0207, 0.6309, 0.8622], ["B", 0.853, 0.5653, 0.4216], ["B", 0.255, 0.3951, 0.556], ["B", 0.3819, 0.8684, 0.6775], ["B", 0.1709, 0.5272, 0.2138], ["B", 0.6178, 0.2775, 0.4404], ["O", 0.1463, 0.2685, 0.948], ["B", 0.2855, 0.0283, 0.0722], ["O", 0.3223, 0.1778, 0.4953], ["O", 0.8959, 0.8306, 0.4525], ["O", 0.3391, 0.7822, 0.622], ["O", 0.9585, 0.2339, 0.0215], ["Mg", 0.3401, 0.0284, 0.8567], ["O", 0.6731, 0.7804, 0.9931], ["O", 0.2024, 0.5069, 0.8049], ["O", 0.5418, 0.2003, 0.083], ["B", 0.5339, 0.0154, 0.6761], ["B", 0.3916, 0.8905, 0.3763], ["O", 0.9141, 0.1688, 0.424], ["N", 0.5562, 0.4851, 0.0401], ["N", 0.714, 0.2059, 0.4895], ["Mg", 0.605, 0.1575, 0.213], ["N", 0.1755, 0.7256, 0.82], ["B", 0.3439, 0.6683, 0.0012], ["O", 0.2435, 0.7198, 0.0336], ["O", 0.1416, 0.7676, 0.192], ["O", 0.7629, 0.9942, 0.748], ["N", 0.8463, 0.0772, 0.5859], ["N", 0.932, 0.49, 0.3666], ["O", 0.8035, 0.6463, 0.3592], ["O", 0.872, 0.5029, 0.187], ["O", 0.465, 0.553, 0.691], ["O", 0.9828, 0.9735, 0.0505], ["O", 0.2471, 0.2626, 0.3426], ["O", 0.4998, 0.0489, 0.7751], ["B", 0.4619, 0.1448, 0.0406], ["N", 0.3326, 0.8802, 0.7811], ["B", 0.0197, 0.2619, 0.9406], ["N", 0.6305, 0.064, 0.6202], ["B", 0.7966, 0.5314, 0.1127], ["B", 0.7528, 0.6884, 0.9778], ["Mg", 0.9188, 0.1184, 0.1165], ["O", 0.9641, 0.3633, 0.5115], ["N", 0.8495, 0.9637, 0.3086], ["O", 0.0547, 0.0146, 0.5565], ["B", 0.2436, 0.1813, 0.4216], ["O", 0.7617, 0.4441, 0.0518], ["O", 0.604, 0.6555, 0.3767], ["O", 0.6093, 0.2728, 0.3226], ["O", 0.8811, 0.9674, 0.8903], ["N", 0.7598, 0.6488, 0.0868], ["B", 0.4637, 0.7444, 0.1428], ["B", 0.9998, 0.8353, 0.3981], ["O", 0.9697, 0.3944, 0.6869], ["B", 0.256, 0.8008, 0.7982], ["O", 0.0337, 0.8333, 0.9347], ["B", 0.6159, 0.9, 0.3415], ["O", 0.3661, 0.1031, 0.0959], ["B", 0.5722, 0.584, 0.6994], ["B", 0.5915, 0.391, 0.3278], ["B", 0.9601, 0.93, 0.9583], ["N", 0.3547, 0.7855, 0.1899], ["N", 0.8009, 0.6437, 0.8831], ["N", 0.1472, 0.4119, 0.5776], ["B", 0.4049, 0.26, 0.5131], ["B", 0.956, 0.0269, 0.6168], ["Mg", 0.4853, 0.5083, 0.5309], ["N", 0.6307, 0.9994, 0.2863], ["B", 0.9633, 0.008, 0.3139], ["N", 0.3701, 0.3759, 0.536], ["B", 0.9843, 0.1989, 0.3421], ["B", 0.2076, 0.2257, 0.8724], ["B", 0.666, 0.4331, 0.9942], ["O", 0.8049, 0.6222, 0.6985], ["B", 0.5562, 0.4736, 0.1475], ["B", 0.9516, 0.5239, 0.2573], ["O", 0.2692, 0.1742, 0.8061], ["B", 0.7473, 0.0461, 0.6517], ["B", 0.8182, 0.8773, 0.3846], ["O", 0.3218, 0.8581, 0.4551], ["O", 0.908, 0.4641, 0.8506], ["O", 0.6035, 0.4097, 0.4331]]}, "run_times": ["r²SCAN and HSE06 on the channel's crystal in our DFT code (8 atoms): 44 s on 16 vCPUs (Intel Xeon).", "melt, quench and vibrations of the glass with PET-MAD, 6 runs (138 atoms): 2,849 to 3,872 s each on 4 vCPUs (AMD EPYC).", "r²SCAN relaxation of the glass in our DFT code, 6 runs (138 atoms): 164 to 1,319 s each on 16 vCPUs (AMD EPYC, Intel Xeon).", "levels of the glass in our DFT code, once with HSE06 and twice with dielectric-dependent PBE0, 6 runs (138 atoms): 234 to 450 s each on 16 vCPUs (AMD EPYC).", "melt and quench of the insulator on the channel with PET-MAD, 10 runs (276 atoms): 718 to 1,959 s each on 16 vCPUs (AMD EPYC, Intel Xeon).", "r²SCAN relaxation of the stack in our DFT code, 10 runs (276 atoms): 259 to 540 s each on 16 vCPUs (AMD EPYC, Intel Xeon)."]}